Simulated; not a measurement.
{"film": "amorphous InGaZnO₄ (cooled at 3 K/ps)", "defect": "one H in an oxygen vacancy", "method": "Plane-wave PAW DFT in VASP 6.6.1, with the potentials In_d, Ga_d_GW, Zn, O and H, at 450 eV, in a periodic amorphous cell of about 72 metal atoms, made self-consistent at the one k-point (¼, ¼, ¼). Each run begins with a rough one in PBEsol, which in a charged cell gives a BRMIX warning, as it starts from neutral atoms. Every run is a single point at a structure that r²SCAN relaxed in our DFT code, in a cell that a learned potential had quenched. A defect's structure is a minimum from a search about one site. It needn't be the lowest there, nor its charge the stable one. The cell has one defect for about 100 O, and a uniform background cancels any charge. Its O are matched to the perfect film's by the least movement, which also names any vacant site, and a distance from the defect is from the nearest of that site and its H. r²SCAN and LAK are meta-GGAs, and HSE06 is a screened hybrid. A shift is a core electron's binding energy, as XPS sees it, less its element's mean in the perfect cell. An initial-state shift has no hole, and is that of the depth of r²SCAN's 1s level, for the metals too. A shift with the hole comes from the cost in total energy of taking an electron from one atom's O 1s, In 3d, Ga 2p or Zn 2p shell and out of the cell, while the valence electrons relax, without spin, and the atoms and the other core electrons are held. That cost less the 1s level's depth is set against its mean over eight O, or two atoms of that metal, drawn at random from the perfect cell, and the difference is added to the initial-state shift. A defect's cell is aligned with the perfect one on the levels of the half of the atoms that lie furthest from the defect. The atoms described are any hydroxyl's O, the nearest metal to any H on metal and, where electrons are trapped, the nearby metal or pair of metals whose spheres gain most s electrons in r²SCAN. Beside an H, those must also match the metals that hold the electrons in our DFT code. If that leaves no O or no metal, the most changed one is added, which is that within 4 Å whose 1s level the defect moves most, up or down. In, Ga and Zn count as bonded to O within 2.65, 2.35 and 2.5 Å, and to H within 2.45, 2.2 and 2.25, and H to O within 1.3.", "film's_making": "The film is modelled by 8 cubic, periodic and stoichiometric cells of 168 atoms, with no surface and no hydrogen of their own. A learned potential cooled each from a melt, at 3 K/ps from 1,900 to 700 K, at no pressure. r²SCAN relaxed the cells to zero pressure, though a cube keeps a shear stress of about 1 GPa, and aged them: it put a vacancy (neutral, and +2) or a proton at each O, or a hydride beside each metal atom, relaxed, undid that and relaxed again, and kept any form that was over 0.04 eV lower with no O–O or metal–metal bond. A wider search can still find lower ones. A sputtered or ALD film isn't made so, and its structure may differ.", "known_errors": "An initial-state shift can have the wrong sign beside a defect: in our first 450 or so defects, r²SCAN's hole added 0.4 to 1.0 eV at a hydroxyl, and took 0.3 to 1.0 eV from a metal with trapped electrons, 0.2 ± 0.1 from a hydride's metal and 0.1 ± 0.2 from an O beside a vacancy. Beside a charged defect that was alone, with no free carriers, the shifts would be roughly 0.2 eV higher for each positive charge and lower for each negative one, which can be 100% of them, and that isn't added. The few drawn atoms leave the zero of the shifts with a hole unsure by about 0.04 eV, or 8% of a shift of 0.5 eV. In five defects' cells, a cutoff of 600 eV or four k-points moved r²SCAN's shifts by at most 0.01 eV, or 2% of their mean size. Between gases, such shifts were within about 5% of those of PySCF with all electrons, though each metal had only two or three gases. No larger cell was tried, and no second code has repeated a film.", "lab_check": "Against hydroxyls' measured O 1s shifts in eight crystalline hydroxides and oxyhydroxides, r²SCAN's were 14% (0.16 eV) off on average, mostly too small, which passes our bar of 25%. LAK's and HSE06's were 12% off. In amorphous InGaZnO₄, ZnGa₂O₄ and ZnAl₂O₄, seven separations of O 1s from a metal's line, less the same in that metal's own oxide, were 92% (0.23 eV) off in r²SCAN, which misses that bar, though the sources themselves scatter by 0.1 to 0.3 eV. The shifts of metal–metal bonds in GaSe and InSe had the right sign and were 33% too small, but are too few for a test. No shift at a vacancy or a hydride was checked.", "series": "XPS shifts: single H atoms in oxygen vacancies in amorphous InGaZnO₄ (cooled at 3 K/ps)", "cell": {"name": "cell 3, site 111", "atoms_with_no_defect": "In24 Ga24 Zn24 O96", "side_Å": 12.85, "film's_density_g/cm³": 5.88}, "charge": "−1", "hydrogen_is": "H on metal", "metals_about_the_vacant_site_in_the_perfect_film": "InGaZn2", "atoms_within_4_Å_of_the_defect_or_described_below,_by_their_numbers_in_this_cell,_xyz_in_Å": "the vacant site: 0.37 0.43 -0.41; H 167: 0.00 0.00 0.00; Zn 63: 1.58 -0.21 0.46; O 97: 2.00 1.20 -0.73; In 10: -1.10 -0.95 1.18; Zn 55: -0.02 -0.92 -1.74; Ga 26: 0.74 2.13 -1.81; O 135: -0.71 0.86 -2.37; O 76: -1.26 -1.98 -0.77; O 104: 1.97 -1.64 -0.92; O 109: -2.37 1.21 0.42; O 152: -0.20 0.29 2.69; Ga 35: -2.28 1.51 -1.46; O 123: 0.42 -2.41 2.00; O 162: -0.91 3.13 -1.42; O 83: 2.51 -0.61 2.01; Ga 33: 2.72 2.68 0.14; Zn 53: 0.35 2.09 2.55; O 75: 1.57 1.50 -3.44; Zn 48: 1.54 -3.08 0.46; O 80: 1.66 3.69 -1.00; Ga 44: 1.11 -0.97 3.26; O 106: 2.18 2.51 1.91; O 116: -2.98 -1.40 1.68; O 134: 0.49 -1.71 -3.43; In 4: 3.95 -0.54 -1.29; O 131: -0.88 3.42 1.70; O 151: -3.47 0.04 -1.76; In 23: 5.72 1.66 -0.95", "about_this_form": ["A wider search in r²SCAN has since found a lower form at this site and charge.", "Its H is bonded as at charge +1, and metals nearby trap the two further electrons. Except in Ga-rich films with no In, such forms nearly always lie over their site's form at +1 in HSE06, even with the Fermi level at the conduction edge."], "atoms": [{"line": "O 1s of atom 135", "is": "the most changed O within 4 Å", "neighbours_(and_how_many_O_each_metal_has)": "Ga at 1.93 Å (5 O), Zn at 2.00 Å (4 O), Ga at 2.00 Å (5 O), In at 2.32 Å (6 O)", "from_the_defect_Å": 2.28, "in_the_perfect_film": "Ga at 1.89 Å (5 O), Ga at 2.04 Å (5 O), Zn at 2.10 Å (4 O), In at 2.23 Å (6 O)", "moved_from_there_Å": 0.51, "initial-state_shift_in_r²SCAN_eV": 0.42, "of_which_the_change_from_the_perfect_film_eV": 0.3, "shift_with_the_hole_eV": {"r²SCAN": 0.23, "LAK": 0.22, "HSE06": 0.23}}, {"line": "Zn 2p of atom 63", "is": "the nearest metal to an H on metal", "neighbours": "O at 1.85, 1.90 and 2.02 Å; H at 1.66 Å; nearest metal Zn at 2.81 Å", "from_the_defect_Å": 1.62, "in_the_perfect_film": "O at 1.87, 1.92, 2.00 and 2.04 Å; nearest metal In at 2.84 Å", "moved_from_there_Å": 0.46, "initial-state_shift_in_r²SCAN_eV": 0.76, "of_which_the_change_from_the_perfect_film_eV": 0.63, "shift_with_the_hole_eV": {"r²SCAN": 0.23, "LAK": 0.17, "HSE06": 0.2}}, {"line": "In 3d of atom 4", "is": "a metal with a share of the trapped electrons", "neighbours": "O at 2.14, 2.18 and 2.29 Å; nearest metal In at 2.84 Å", "from_the_defect_Å": 3.81, "in_the_perfect_film": "O at 2.07, 2.07, 2.08, 2.15 and 2.21 Å; nearest metal Zn at 2.84 Å", "moved_from_there_Å": 0.52, "s_electrons_gained_in_r²SCAN": 0.19, "initial-state_shift_in_r²SCAN_eV": 0.33, "of_which_the_change_from_the_perfect_film_eV": 0.39, "shift_with_the_hole_eV": {"r²SCAN": -0.31, "LAK": -0.29, "HSE06": -0.33}}, {"line": "In 3d of atom 23", "is": "a metal with a share of the trapped electrons", "neighbours": "O at 2.13, 2.21, 2.24, 2.27 and 2.47 Å; nearest metal In at 2.84 Å", "from_the_defect_Å": 5.51, "in_the_perfect_film": "O at 2.10, 2.13, 2.18, 2.18, 2.42 and 2.51 Å; nearest metal Zn at 2.94 Å", "moved_from_there_Å": 0.22, "s_electrons_gained_in_r²SCAN": 0.06, "initial-state_shift_in_r²SCAN_eV": -0.03, "of_which_the_change_from_the_perfect_film_eV": -0.15, "shift_with_the_hole_eV": {"r²SCAN": -0.57, "LAK": -0.59, "HSE06": -0.62}}], "other_atoms_within_4_Å": {"columns": "the atom (and its neighbours), its distance from the defect in Å, its initial-state shift in r²SCAN, and the change in that from the perfect film, in eV", "rows": ["O 97 (Ga2Zn, was In2GaZn) 1.83 0.17 0.13", "In 10 (5 O and 1 H, was 6 O) 1.87 0.05 0.08", "Zn 55 (4 O and 1 H, was 4 O) 1.94 0.28 0.30", "Ga 26 (5 O) 2.23 0.61 0.38", "O 76 (InGaZn) 2.48 -0.36 -0.11", "O 104 (In2Zn3, was In2Zn2) 2.66 0.12 0.25", "O 109 (In2Ga2) 2.69 0.07 -0.24", "O 152 (InGaZn) 2.71 -0.30 -0.01", "Ga 35 (5 O) 3.06 -0.12 -0.15", "O 123 (InGaZn2) 3.15 0.17 0.20", "O 162 (In2Ga2) 3.16 -0.04 0.23", "O 83 (InGaZn) 3.28 -0.31 0.21", "Ga 33 (4 O) 3.30 -0.16 0.03", "Zn 53 (4 O) 3.31 0.34 0.15", "O 75 (InGa2Zn) 3.43 0.52 0.06", "Zn 48 (4 O) 3.48 0.27 0.21", "O 80 (InGa2) 3.56 0.09 -0.16", "Ga 44 (5 O) 3.58 -0.21 0.17", "O 106 (InGa2Zn, was InGaZn) 3.60 0.37 0.10", "O 116 (In3Zn, was In3) 3.69 -0.36 0.21", "O 134 (InGaZn2) 3.71 0.25 -0.13", "O 131 (In2GaZn) 3.87 0.31 -0.04", "O 151 (InGa2) 3.89 -0.52 -0.27"]}, "initial-state_shifts_in_r²SCAN_of_the_cell's_95_O": {"mean_change_from_the_perfect_film_of_the_16_within_4_Å_eV": 0.04, "greatest_eV": {"here": 1.03, "at_the_same_sites_in_the_perfect_film": 1.07}, "number_over_+0.8_eV": {"here": 1, "at_the_same_sites_in_the_perfect_film": 1}}, "rough_addition_to_the_shifts_beside_the_defect_if_it_were_alone,_with_no_background_or_free_carriers,_as_a_point_charge_in_the_film's_calculated_static_permittivity_eV": -0.21, "mean_seconds_for_one_hole_on_16_vCPUs,_with_the_last_two_starting_from_r²SCAN's_orbitals": {"the start in PBEsol": 275, "r²SCAN": 494, "LAK": 583, "HSE06": 2838}, "run_times": ["r²SCAN ground state, with core levels and field gradients, in VASP, 2 runs (168 atoms): 605 to 847 s each on 16 vCPUs (AMD EPYC).", "single points with a core hole in r²SCAN, then LAK, then HSE06, in VASP, 4 runs (168 atoms): 3,211 to 4,996 s each on 16 vCPUs (AMD EPYC, Intel Xeon).", "LAK ground state, with core levels and field gradients, in VASP (168 atoms): 869 s on 16 vCPUs (Intel Xeon).", "HSE06 ground state, with core levels and field gradients, in VASP (168 atoms): 3,312 s on 16 vCPUs (AMD EPYC)."]}